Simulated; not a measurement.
{"formula": "Ag3Au5", "space_group": "P-1", "property": "Mössbauer parameters", "of": {"nucleus": "197Au"}, "method": {"name": "r²SCAN", "program": "dft", "known_error": "Those of linear gold(I) were 11 to 38% too small, and those of square-planar gold(III) up to 1.9 mm/s off, most of all where the measured one is near zero."}, "notes": ["Spin–orbit coupling is left out, which can move the gradients at and beside Au. In our tests it moved some heavy elements' by next to nothing, and Bi's in Bi₂Se₃ by over half.", "Where the asymmetry is near 1, the signs and Vzz's axis say little."], "caution": "Some of these results are doubtful; see the notes after them.", "structure": {"cell": {"a": 5.623, "b": 6.944, "c": 7.666, "alpha": 76.11, "beta": 84.54, "gamma": 74.22}, "sites": [["Ag", "2i", 0.1354, 0.1158, 0.0726], ["Ag", "2i", 0.26, 0.9882, 0.448], ["Ag", "2i", 0.3625, 0.3867, 0.4269], ["Au", "2i", 0.0116, 0.2384, 0.696], ["Au", "2i", 0.1162, 0.6347, 0.6785], ["Au", "2i", 0.2405, 0.5105, 0.0526], ["Au", "2i", 0.3845, 0.867, 0.8201], ["Au", "2i", 0.4929, 0.2574, 0.8016]], "relaxed_in": "r²SCAN", "starting_structure": "a calculated one from the Alexandria database"}, "values": {"sites": {"Au1": {"isomer_shift_mm_per_s": null, "quadrupole_splitting_mm_per_s": -0.3, "Vzz_1e21_V_per_m2": -2.56, "asymmetry": 0.79, "Vzz_axis": "at 26° to its shortest bond (to Au)"}, "Au2": {"isomer_shift_mm_per_s": null, "quadrupole_splitting_mm_per_s": 0.4, "Vzz_1e21_V_per_m2": 3.4, "asymmetry": 0.85, "Vzz_axis": "at 90° to its shortest bond (to Au)"}, "Au3": {"isomer_shift_mm_per_s": null, "quadrupole_splitting_mm_per_s": 0.19}, "Au4": {"isomer_shift_mm_per_s": null, "quadrupole_splitting_mm_per_s": 0.58, "Vzz_1e21_V_per_m2": 4.83, "asymmetry": 0.92, "Vzz_axis": "at 70° to its shortest bond (to Au)"}, "Au5": {"isomer_shift_mm_per_s": null, "quadrupole_splitting_mm_per_s": 0.39, "Vzz_1e21_V_per_m2": 3.34, "asymmetry": 0.79, "Vzz_axis": "at 59° to its shortest bond (to Ag)"}}}, "ground_state": {"method": "r²SCAN", "program": "dft", "energy_above_hull_meV_per_atom": 13, "magnetic_order": "none"}, "notes_on_the_results": {"notes": ["The parameters are for atoms at rest. Velocities are for the γ ray of 77.3 keV. The splitting has the sign of eQVzz, for the ground level's tabulated quadrupole moment Q of +547 mb (Stone, IAEA, INDC(NDS)-0833, 2021). A site's number counts its element's sites in the structure's order.", "At Au1 the isomer shift comes out as +0.23 mm/s.", "At Au1, a coarser mesh of k-points changes the quadrupole splitting by 0.07 mm/s.", "At Au2 the isomer shift comes out as +0.34 mm/s.", "At Au2, a coarser mesh of k-points changes the quadrupole splitting by 0.06 mm/s.", "At Au3 the isomer shift comes out as −0.24 mm/s.", "At Au3, a coarser mesh of k-points changes the quadrupole splitting by 0.07 mm/s.", "So its gradient, in 10²¹ V/m², isn't given as a value: Vzz = +1.67 at 34° to its shortest bond (to Ag) and η = 0.53.", "At Au4 the isomer shift comes out as +0.30 mm/s.", "At Au4, a coarser mesh of k-points changes the quadrupole splitting by 0.05 mm/s.", "At Au5 the isomer shift comes out as +0.11 mm/s.", "At Au5, a coarser mesh of k-points changes the quadrupole splitting by 0.08 mm/s.", "By Löwdin's projections in the DFT code, Au2's d orbitals hold 9.80 electrons, and dxy + dx²−y² − (dxz + dyz)/2 − dz² is −0.01, with z along the axis of Vzz; Au4's d orbitals hold 9.80 electrons, and dxy + dx²−y² − (dxz + dyz)/2 − dz² is −0.01, with z along the axis of Vzz; Au5's d orbitals hold 9.79 electrons, and dxy + dx²−y² − (dxz + dyz)/2 − dz² is −0.01, with z along the axis of Vzz. These counts move charge from anions to cations, so they compare only between sites with like neighbours, and to about 0.03 electron. A positive imbalance makes Vzz more positive, but uneven p orbitals, which aren't counted, often outweigh it.", "The isomer shift is against a source in Pt, from the density at the nucleus by a straight line that is fitted to the measured shifts of 12 sites. It misses those by nearly a fifth of their range, so the shift isn't given as a value.", "The remaining notes are on the crystal's structure and ground state.", "Another structure of this formula, one from Alexandria in space group Cmmm, lies 12 meV per atom below the crystal."]}, "run_times": {"this_property": ["r²SCAN single point with electric field gradients (16 atoms, 720 k-points): 50 s on 16 vCPUs (Intel Xeon).", "r²SCAN single point with electric field gradients on a coarser k-mesh as a check (16 atoms, 324 k-points): 65 s on 16 vCPUs (Intel Xeon).", "r²SCAN single point (16 atoms, 324 k-points): 79 s on 16 vCPUs (Intel Xeon).", "Together these used 52 vCPU-minutes."]}}